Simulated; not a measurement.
{"formula": "Sr2Ir4ZnGe3", "space_group": "P-4m2", "property": "Mössbauer parameters", "of": {"nucleus": "193Ir"}, "method": {"name": "r²SCAN", "program": "dft", "known_error": "These runs use's own PAW data, which differ from the ground state's."}, "notes": ["Spin–orbit coupling is left out, which can move the gradients at and beside Ir. In our tests it moved some heavy elements' by next to nothing, and Bi's in Bi₂Se₃ by over half."], "structure": {"cell": {"a": 4.254, "c": 10.307}, "sites": [["Sr", "2g", 0, 0.5, 0.2518], ["Ir", "1a", 0, 0, 0], ["Ir", "1b", 0.5, 0.5, 0], ["Ir", "2g", 0, 0.5, 0.6308], ["Zn", "1c", 0.5, 0.5, 0.5], ["Ge", "1d", 0, 0, 0.5], ["Ge", "2g", 0, 0.5, 0.874]], "relaxed_in": "r²SCAN", "starting_structure": "a calculated one from the Alexandria database"}, "values": {"sites": {"Ir1": {"isomer_shift_mm_per_s": -0.47, "quadrupole_splitting_mm_per_s": 2.25, "Vzz_1e21_V_per_m2": 14.6, "asymmetry": 0, "Vzz_axis": "along c"}, "Ir2": {"isomer_shift_mm_per_s": -0.5, "quadrupole_splitting_mm_per_s": 2.28, "Vzz_1e21_V_per_m2": 14.8, "asymmetry": 0, "Vzz_axis": "along c"}, "Ir3": {"isomer_shift_mm_per_s": 0.89, "quadrupole_splitting_mm_per_s": -2.52, "Vzz_1e21_V_per_m2": -15.6, "asymmetry": 0.54, "Vzz_axis": "along c (towards a neighbouring Ge)"}}, "mean_isomer_shift_mm_per_s": 0.2}, "ground_state": {"method": "r²SCAN", "program": "dft", "energy_above_hull_meV_per_atom": 7, "magnetic_order": "none"}, "notes_on_the_results": {"notes": ["The parameters are for atoms at rest. Velocities are for the γ ray of 73 keV. The splitting has the sign of eQVzz, for the ground level's tabulated quadrupole moment Q of +751 mb (Stone, IAEA, INDC(NDS)-0833, 2021). A site's number counts its element's sites in the structure's order.", "By Löwdin's projections in the DFT code, Ir1's d orbitals hold 8.10 electrons, and dxy + dx²−y² − (dxz + dyz)/2 − dz² is −0.24, with z along the axis of Vzz; Ir2's d orbitals hold 8.11 electrons, and dxy + dx²−y² − (dxz + dyz)/2 − dz² is −0.26, with z along the axis of Vzz; Ir3's d orbitals hold 8.32 electrons, and dxy + dx²−y² − (dxz + dyz)/2 − dz² is +0.11, with z along the axis of Vzz. These counts move charge from anions to cations, so they compare only between sites with like neighbours, and to about 0.03 electron. A positive imbalance makes Vzz more positive, but uneven p orbitals, which aren't counted, often outweigh it.", "The isomer shift is against Ir metal, from the density at the nucleus by a straight line that is fitted to the measured shifts of 7 sites. So few sites make the known error itself unsure, and five of them are complex ions, which we calculated in salts of our own choice."]}, "run_times": {"this_property": ["r²SCAN single point with electric field gradients (10 atoms, 2,250 k-points): 3.5 min on 4 vCPUs (Intel Xeon).", "r²SCAN single point with electric field gradients on a coarser k-mesh as a check (10 atoms, 968 k-points): 47 s on 4 vCPUs (Intel Xeon).", "r²SCAN single point (10 atoms, 486 k-points): 50 s on 4 vCPUs (AMD EPYC).", "Together these used 20 vCPU-minutes."]}}